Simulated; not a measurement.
{"formula": "HgCdTe2", "space_group": "P3m1", "property": "electronic permittivity and Born charges", "method": {"name": "HSE06 perturbation theory, with the ions held, on the structure from r²SCAN+rVV10", "program": "dft", "known_error": "In our tests of HSE06 on 19 crystals without moments, the electronic permittivity was typically 2% from the measured one, and at worst 35% too low."}, "notes": ["The indices and the reflectance, at normal incidence, hold well below the gap and above the vibrations, and the polarisability is by Clausius and Mossotti's relation. A single permittivity is a mean over directions, and the single index and the reflectance follow from the mean electronic permittivity. The principal indices are listed lowest first, and the birefringence is their spread.", "Tensors have x along a and y in the plane of a and b, and a Born tensor is that of the atom at its site's listed position, with a row for each direction of the field. An element's sites are numbered in the structure's order.", "The structure's stability wasn't tested in HSE06.", "The remaining notes are on the crystal's structure and ground state.", "With spin–orbit coupling a gap in r²SCAN+rVV10 is usually too narrow, so it needn't be nearer the real one than the gap without."], "caution": "Some of these results are doubtful; see the notes after them.", "structure": {"cell": {"a": 4.606, "c": 7.556}, "sites": [["Hg", "1a", 0, 0, 0], ["Cd", "1b", "1/3", "2/3", 0.4985], ["Te", "1a", 0, 0, 0.3747], ["Te", "1b", "1/3", "2/3", 0.8731]], "relaxed_in": "r²SCAN+rVV10", "starting_structure": "a calculated one from the Open Quantum Materials Database"}, "values": {"electronic_permittivity": 8.95, "refractive_index": 2.99, "principal_refractive_indices": [2.959, 3.009, 3.009], "birefringence": 0.05, "reflectance_below_the_gap": 0.249, "electronic_polarisability_Å3_per_formula_unit": 24.1, "electronic_permittivity_tensor": [[9.05, 0, 0], [0, 9.05, 0], [0, 0, 8.76]], "born_charges_e": [{"site": "Hg", "mean": 2.72, "tensor": [[2.79, 0, 0], [0, 2.79, 0], [0, 0, 2.6]]}, {"site": "Cd", "mean": 2.2, "tensor": [[2.07, 0, 0], [0, 2.07, 0], [0, 0, 2.47]]}, {"site": "Te1", "mean": -2.28, "tensor": [[-2.15, 0, 0], [0, -2.15, 0], [0, 0, -2.55]]}, {"site": "Te2", "mean": -2.65, "tensor": [[-2.71, 0, 0], [0, -2.71, 0], [0, 0, -2.52]]}]}, "ground_state": {"method": "r²SCAN+rVV10", "program": "dft", "energy_above_hull_meV_per_atom": 9, "magnetic_order": "none"}, "notes_on_the_results": {"notes": ["Where the gap without exact exchange is narrow or closed, as it is here, HSE06's electronic permittivity can be far off.", "Spin–orbit coupling closes the gap in r²SCAN+rVV10, so these values, which leave it out, may be far off.", "The remaining notes are on the crystal's structure and ground state.", "In r²SCAN+rVV10, a gap as narrow as this crystal's is often half the real one, or less."]}, "run_times": {"this_property": ["HSE06 single point (4 atoms, 75 k-points): 13 s on 16 vCPUs (AMD EPYC).", "HSE06 DFPT permittivity and Born charges with their ground state (4 atoms, 75 k-points, 1,568-point non-uniform k-mesh for the field's response in a reduced basis, 18-point k-mesh for the exact exchange in that response): 6.0 min on 32 vCPUs (AMD EPYC).", "Together these used 3.3 vCPU-hours."]}}